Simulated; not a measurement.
{"series": "on β-Si₃N₄(0001) with 6.0 NH₂ and 6.0 NH per nm²: first GaL₃ binds at N–H and loses L as HL; and in this step NH₃ replaces the grafted group's L with NH₂, releasing HL", "what_changes": "the ligand L", "about": "These values are gathered from the members' own records, and the series may have further members that aren't given here. A pair of members is compared in the methods that have both. The methods disagree on it if two put it in opposite orders, each by more than any stated margin, and it's otherwise too close to tell if one is within that margin. Signs are counted likewise. A percentage is null where the mean size is within the margin. Agreement between methods doesn't show that they're right.", "quantities": [{"quantity": "the barrier from the lowest earlier minimum on the surface to the saddle, in eV", "methods_and_checks": [{"for": ["Et"], "about": "Plane-wave PAW DFT on slabs in the DFT code, with no zero-point terms. A learned potential proposed the structures, r²SCAN+rVV10 converged them, and any other method is a single point on those. This sort of step missed our check against measurements. Against 4 measured apparent activation energies, of silanes with silica's OH and of water with Al–CH₃, with zero-point terms added, r²SCAN+rVV10 was off by 0.27 eV on average (31% of their mean size), and too low in 2. On the same structures the error was 0.26 eV (30%) in HSE06-D3(BJ), 0.28 eV (33%) in rev-vdW-DF2, 0.48 eV (56%) in RPBE. Of 5 differences over 0.3 eV between those cases, r²SCAN+rVV10 had the right sign in 3, and was off by 0.45 eV (55%) on average. One reference was measured in supercritical CO₂, and one is our slope through two measured rates. No barrier of a metal precursor, or on a nitride, was checked. As a rough test of energies, one molecule's ligand exchanges in r²SCAN+rVV10 released this share of a whole cycle's measured heat, which includes the film's condensation: 72% for Al₂O₃. RPBE has no dispersion term, so can put a state that dispersion binds, as it does a large adsorbed molecule, far too high. The methods' agreement is therefore also counted without it."}, {"for": ["Me"], "about": "Plane-wave PAW DFT on slabs in the DFT code, with no zero-point terms. A learned potential proposed the structures, r²SCAN+rVV10 converged them, and any other method is a single point on those. This sort of step missed our check against measurements. Against 4 measured apparent activation energies, of silanes with silica's OH and of water with Al–CH₃, with zero-point terms added, r²SCAN+rVV10 was off by 0.27 eV on average (31% of their mean size), and too low in 2. On the same structures the error was 0.26 eV (30%) in HSE06-D3(BJ), 0.28 eV (33%) in rev-vdW-DF2, 0.48 eV (56%) in RPBE. Of 5 differences over 0.3 eV between those cases, r²SCAN+rVV10 had the right sign in 3, and was off by 0.45 eV (55%) on average. One reference was measured in supercritical CO₂, and one is our slope through two measured rates. No barrier of a metal precursor, or on a nitride, was checked. As a rough test of energies, one molecule's ligand exchanges in r²SCAN+rVV10 released this share of a whole cycle's measured heat, which includes the film's condensation: 72% for Al₂O₃. RPBE has no dispersion term, so can put a state that dispersion binds, as it does a large adsorbed molecule, far too high. The methods' agreement is therefore also counted without it. A value “on a cluster” is a hybrid's on the slab, corrected to the named method on a cluster that is cut from it, and so isn't independent of that hybrid's."}], "members": [{"member": "Et", "r²SCAN+rVV10": 1.54, "HSE06-D3(BJ)": 1.61, "rev-vdW-DF2": 1.48, "RPBE": 1.33, "ωB97M-V": 1.71}, {"member": "Me", "r²SCAN+rVV10": 1.62, "CCSD(T) on a cluster": 1.77, "HSE06-D3(BJ)": 1.69, "rev-vdW-DF2": 1.56, "RPBE": 1.5, "ωB97M-V": 1.74}], "agreement": {"margin": 0.03, "all methods but RPBE and CCSD(T) on a cluster": {"on_each_member's_sign": {"agree": 2, "disagree": 0}, "on_each_pair's_order": {"agree": 0, "disagree": 0, "too_close_to_tell": 1}}, "all methods": {"on_each_member's_sign": {"agree": 2, "disagree": 0}, "on_each_pair's_order": {"agree": 0, "disagree": 0, "too_close_to_tell": 1}}, "HSE06-D3(BJ) against r²SCAN+rVV10": {"on_each_member's_sign": {"agree": 2, "disagree": 0}, "on_each_pair's_order": {"agree": 1, "disagree": 0}, "mean_difference": 0.07, "mean_absolute_difference_as_percent_of_the_mean_size": 4.4, "mean_absolute_difference_in_changes_between_members_as_percent_of_their_mean_size": 0.0}, "rev-vdW-DF2 against r²SCAN+rVV10": {"on_each_member's_sign": {"agree": 2, "disagree": 0}, "on_each_pair's_order": {"agree": 1, "disagree": 0}, "mean_difference": -0.06, "mean_absolute_difference_as_percent_of_the_mean_size": 3.8, "mean_absolute_difference_in_changes_between_members_as_percent_of_their_mean_size": 0.0}, "ωB97M-V against r²SCAN+rVV10": {"on_each_member's_sign": {"agree": 2, "disagree": 0}, "on_each_pair's_order": {"agree": 0, "disagree": 0, "too_close_to_tell": 1}, "mean_difference": 0.145, "mean_absolute_difference_as_percent_of_the_mean_size": 9.2, "mean_absolute_difference_in_changes_between_members_as_percent_of_their_mean_size": 62.5}, "RPBE against r²SCAN+rVV10": {"on_each_member's_sign": {"agree": 2, "disagree": 0}, "on_each_pair's_order": {"agree": 1, "disagree": 0}, "mean_difference": -0.165, "mean_absolute_difference_as_percent_of_the_mean_size": 10.4, "mean_absolute_difference_in_changes_between_members_as_percent_of_their_mean_size": 112.5}}}, {"quantity": "the largest rise on the whole way from the reactants to the products, any desorption included, in eV", "methods_and_checks": [{"for": ["Et"], "about": "Plane-wave PAW DFT on slabs in the DFT code, with no zero-point terms. A learned potential proposed the structures, r²SCAN+rVV10 converged them, and any other method is a single point on those. This sort of step missed our check against measurements. Against 4 measured apparent activation energies, of silanes with silica's OH and of water with Al–CH₃, with zero-point terms added, r²SCAN+rVV10 was off by 0.27 eV on average (31% of their mean size), and too low in 2. On the same structures the error was 0.26 eV (30%) in HSE06-D3(BJ), 0.28 eV (33%) in rev-vdW-DF2, 0.48 eV (56%) in RPBE. Of 5 differences over 0.3 eV between those cases, r²SCAN+rVV10 had the right sign in 3, and was off by 0.45 eV (55%) on average. One reference was measured in supercritical CO₂, and one is our slope through two measured rates. No barrier of a metal precursor, or on a nitride, was checked. As a rough test of energies, one molecule's ligand exchanges in r²SCAN+rVV10 released this share of a whole cycle's measured heat, which includes the film's condensation: 72% for Al₂O₃. RPBE has no dispersion term, so can put a state that dispersion binds, as it does a large adsorbed molecule, far too high. The methods' agreement is therefore also counted without it."}, {"for": ["Me"], "about": "Plane-wave PAW DFT on slabs in the DFT code, with no zero-point terms. A learned potential proposed the structures, r²SCAN+rVV10 converged them, and any other method is a single point on those. This sort of step missed our check against measurements. Against 4 measured apparent activation energies, of silanes with silica's OH and of water with Al–CH₃, with zero-point terms added, r²SCAN+rVV10 was off by 0.27 eV on average (31% of their mean size), and too low in 2. On the same structures the error was 0.26 eV (30%) in HSE06-D3(BJ), 0.28 eV (33%) in rev-vdW-DF2, 0.48 eV (56%) in RPBE. Of 5 differences over 0.3 eV between those cases, r²SCAN+rVV10 had the right sign in 3, and was off by 0.45 eV (55%) on average. One reference was measured in supercritical CO₂, and one is our slope through two measured rates. No barrier of a metal precursor, or on a nitride, was checked. As a rough test of energies, one molecule's ligand exchanges in r²SCAN+rVV10 released this share of a whole cycle's measured heat, which includes the film's condensation: 72% for Al₂O₃. RPBE has no dispersion term, so can put a state that dispersion binds, as it does a large adsorbed molecule, far too high. The methods' agreement is therefore also counted without it. A value “on a cluster” is a hybrid's on the slab, corrected to the named method on a cluster that is cut from it, and so isn't independent of that hybrid's."}], "members": [{"member": "Et", "r²SCAN+rVV10": 1.54, "HSE06-D3(BJ)": 1.61, "rev-vdW-DF2": 1.48, "RPBE": 1.33, "ωB97M-V": 1.71}, {"member": "Me", "r²SCAN+rVV10": 1.62, "CCSD(T) on a cluster": 1.77, "HSE06-D3(BJ)": 1.69, "rev-vdW-DF2": 1.56, "RPBE": 1.5, "ωB97M-V": 1.74}], "agreement": {"margin": 0.03, "all methods but RPBE and CCSD(T) on a cluster": {"on_each_member's_sign": {"agree": 2, "disagree": 0}, "on_each_pair's_order": {"agree": 0, "disagree": 0, "too_close_to_tell": 1}}, "all methods": {"on_each_member's_sign": {"agree": 2, "disagree": 0}, "on_each_pair's_order": {"agree": 0, "disagree": 0, "too_close_to_tell": 1}}, "HSE06-D3(BJ) against r²SCAN+rVV10": {"on_each_member's_sign": {"agree": 2, "disagree": 0}, "on_each_pair's_order": {"agree": 1, "disagree": 0}, "mean_difference": 0.07, "mean_absolute_difference_as_percent_of_the_mean_size": 4.4, "mean_absolute_difference_in_changes_between_members_as_percent_of_their_mean_size": 0.0}, "rev-vdW-DF2 against r²SCAN+rVV10": {"on_each_member's_sign": {"agree": 2, "disagree": 0}, "on_each_pair's_order": {"agree": 1, "disagree": 0}, "mean_difference": -0.06, "mean_absolute_difference_as_percent_of_the_mean_size": 3.8, "mean_absolute_difference_in_changes_between_members_as_percent_of_their_mean_size": 0.0}, "ωB97M-V against r²SCAN+rVV10": {"on_each_member's_sign": {"agree": 2, "disagree": 0}, "on_each_pair's_order": {"agree": 0, "disagree": 0, "too_close_to_tell": 1}, "mean_difference": 0.145, "mean_absolute_difference_as_percent_of_the_mean_size": 9.2, "mean_absolute_difference_in_changes_between_members_as_percent_of_their_mean_size": 62.5}, "RPBE against r²SCAN+rVV10": {"on_each_member's_sign": {"agree": 2, "disagree": 0}, "on_each_pair's_order": {"agree": 1, "disagree": 0}, "mean_difference": -0.165, "mean_absolute_difference_as_percent_of_the_mean_size": 10.4, "mean_absolute_difference_in_changes_between_members_as_percent_of_their_mean_size": 112.5}}}, {"quantity": "the saddle's energy from the gas, in eV", "methods_and_checks": [{"for": ["Et"], "about": "Plane-wave PAW DFT on slabs in the DFT code, with no zero-point terms. A learned potential proposed the structures, r²SCAN+rVV10 converged them, and any other method is a single point on those. This sort of step missed our check against measurements. Against 4 measured apparent activation energies, of silanes with silica's OH and of water with Al–CH₃, with zero-point terms added, r²SCAN+rVV10 was off by 0.27 eV on average (31% of their mean size), and too low in 2. On the same structures the error was 0.26 eV (30%) in HSE06-D3(BJ), 0.28 eV (33%) in rev-vdW-DF2, 0.48 eV (56%) in RPBE. Of 5 differences over 0.3 eV between those cases, r²SCAN+rVV10 had the right sign in 3, and was off by 0.45 eV (55%) on average. One reference was measured in supercritical CO₂, and one is our slope through two measured rates. No barrier of a metal precursor, or on a nitride, was checked. As a rough test of energies, one molecule's ligand exchanges in r²SCAN+rVV10 released this share of a whole cycle's measured heat, which includes the film's condensation: 72% for Al₂O₃. RPBE has no dispersion term, so can put a state that dispersion binds, as it does a large adsorbed molecule, far too high. The methods' agreement is therefore also counted without it."}, {"for": ["Me"], "about": "Plane-wave PAW DFT on slabs in the DFT code, with no zero-point terms. A learned potential proposed the structures, r²SCAN+rVV10 converged them, and any other method is a single point on those. This sort of step missed our check against measurements. Against 4 measured apparent activation energies, of silanes with silica's OH and of water with Al–CH₃, with zero-point terms added, r²SCAN+rVV10 was off by 0.27 eV on average (31% of their mean size), and too low in 2. On the same structures the error was 0.26 eV (30%) in HSE06-D3(BJ), 0.28 eV (33%) in rev-vdW-DF2, 0.48 eV (56%) in RPBE. Of 5 differences over 0.3 eV between those cases, r²SCAN+rVV10 had the right sign in 3, and was off by 0.45 eV (55%) on average. One reference was measured in supercritical CO₂, and one is our slope through two measured rates. No barrier of a metal precursor, or on a nitride, was checked. As a rough test of energies, one molecule's ligand exchanges in r²SCAN+rVV10 released this share of a whole cycle's measured heat, which includes the film's condensation: 72% for Al₂O₃. RPBE has no dispersion term, so can put a state that dispersion binds, as it does a large adsorbed molecule, far too high. The methods' agreement is therefore also counted without it. A value “on a cluster” is a hybrid's on the slab, corrected to the named method on a cluster that is cut from it, and so isn't independent of that hybrid's."}], "members": [{"member": "Et", "r²SCAN+rVV10": 1.1, "HSE06-D3(BJ)": 1.16, "rev-vdW-DF2": 1.07, "RPBE": 1.23, "ωB97M-V": 1.29}, {"member": "Me", "r²SCAN+rVV10": 1.16, "CCSD(T) on a cluster": 1.34, "HSE06-D3(BJ)": 1.23, "rev-vdW-DF2": 1.13, "RPBE": 1.39, "ωB97M-V": 1.31}], "agreement": {"margin": 0.03, "all methods but RPBE and CCSD(T) on a cluster": {"on_each_member's_sign": {"agree": 2, "disagree": 0}, "on_each_pair's_order": {"agree": 0, "disagree": 0, "too_close_to_tell": 1}}, "all methods": {"on_each_member's_sign": {"agree": 2, "disagree": 0}, "on_each_pair's_order": {"agree": 0, "disagree": 0, "too_close_to_tell": 1}}, "HSE06-D3(BJ) against r²SCAN+rVV10": {"on_each_member's_sign": {"agree": 2, "disagree": 0}, "on_each_pair's_order": {"agree": 1, "disagree": 0}, "mean_difference": 0.065, "mean_absolute_difference_as_percent_of_the_mean_size": 5.8, "mean_absolute_difference_in_changes_between_members_as_percent_of_their_mean_size": 16.7}, "rev-vdW-DF2 against r²SCAN+rVV10": {"on_each_member's_sign": {"agree": 2, "disagree": 0}, "on_each_pair's_order": {"agree": 1, "disagree": 0}, "mean_difference": -0.03, "mean_absolute_difference_as_percent_of_the_mean_size": 2.7, "mean_absolute_difference_in_changes_between_members_as_percent_of_their_mean_size": 0.0}, "ωB97M-V against r²SCAN+rVV10": {"on_each_member's_sign": {"agree": 2, "disagree": 0}, "on_each_pair's_order": {"agree": 0, "disagree": 0, "too_close_to_tell": 1}, "mean_difference": 0.17, "mean_absolute_difference_as_percent_of_the_mean_size": 15.0, "mean_absolute_difference_in_changes_between_members_as_percent_of_their_mean_size": 66.7}, "RPBE against r²SCAN+rVV10": {"on_each_member's_sign": {"agree": 2, "disagree": 0}, "on_each_pair's_order": {"agree": 1, "disagree": 0}, "mean_difference": 0.18, "mean_absolute_difference_as_percent_of_the_mean_size": 15.9, "mean_absolute_difference_in_changes_between_members_as_percent_of_their_mean_size": 166.7}}}, {"quantity": "the adsorption energy, in eV", "methods_and_checks": [{"for": ["Et"], "about": "Plane-wave PAW DFT on slabs in the DFT code, with no zero-point terms. A learned potential proposed the structures, r²SCAN+rVV10 converged them, and any other method is a single point on those. This sort of step missed our check against measurements. Against 4 measured apparent activation energies, of silanes with silica's OH and of water with Al–CH₃, with zero-point terms added, r²SCAN+rVV10 was off by 0.27 eV on average (31% of their mean size), and too low in 2. On the same structures the error was 0.26 eV (30%) in HSE06-D3(BJ), 0.28 eV (33%) in rev-vdW-DF2, 0.48 eV (56%) in RPBE. Of 5 differences over 0.3 eV between those cases, r²SCAN+rVV10 had the right sign in 3, and was off by 0.45 eV (55%) on average. One reference was measured in supercritical CO₂, and one is our slope through two measured rates. No barrier of a metal precursor, or on a nitride, was checked. As a rough test of energies, one molecule's ligand exchanges in r²SCAN+rVV10 released this share of a whole cycle's measured heat, which includes the film's condensation: 72% for Al₂O₃. RPBE has no dispersion term, so can put a state that dispersion binds, as it does a large adsorbed molecule, far too high. The methods' agreement is therefore also counted without it."}, {"for": ["Me"], "about": "Plane-wave PAW DFT on slabs in the DFT code, with no zero-point terms. A learned potential proposed the structures, r²SCAN+rVV10 converged them, and any other method is a single point on those. This sort of step missed our check against measurements. Against 4 measured apparent activation energies, of silanes with silica's OH and of water with Al–CH₃, with zero-point terms added, r²SCAN+rVV10 was off by 0.27 eV on average (31% of their mean size), and too low in 2. On the same structures the error was 0.26 eV (30%) in HSE06-D3(BJ), 0.28 eV (33%) in rev-vdW-DF2, 0.48 eV (56%) in RPBE. Of 5 differences over 0.3 eV between those cases, r²SCAN+rVV10 had the right sign in 3, and was off by 0.45 eV (55%) on average. One reference was measured in supercritical CO₂, and one is our slope through two measured rates. No barrier of a metal precursor, or on a nitride, was checked. As a rough test of energies, one molecule's ligand exchanges in r²SCAN+rVV10 released this share of a whole cycle's measured heat, which includes the film's condensation: 72% for Al₂O₃. RPBE has no dispersion term, so can put a state that dispersion binds, as it does a large adsorbed molecule, far too high. The methods' agreement is therefore also counted without it. A value “on a cluster” is a hybrid's on the slab, corrected to the named method on a cluster that is cut from it, and so isn't independent of that hybrid's."}], "members": [{"member": "Et", "r²SCAN+rVV10": -0.44, "HSE06-D3(BJ)": -0.44, "rev-vdW-DF2": -0.41, "RPBE": -0.1, "ωB97M-V": -0.42}, {"member": "Me", "r²SCAN+rVV10": -0.46, "CCSD(T) on a cluster": -0.43, "HSE06-D3(BJ)": -0.45, "rev-vdW-DF2": -0.42, "RPBE": -0.11, "ωB97M-V": -0.43}], "agreement": {"margin": 0.03, "all methods but RPBE and CCSD(T) on a cluster": {"on_each_member's_sign": {"agree": 2, "disagree": 0}, "on_each_pair's_order": {"agree": 0, "disagree": 0, "too_close_to_tell": 1}}, "all methods": {"on_each_member's_sign": {"agree": 2, "disagree": 0}, "on_each_pair's_order": {"agree": 0, "disagree": 0, "too_close_to_tell": 1}}, "HSE06-D3(BJ) against r²SCAN+rVV10": {"on_each_member's_sign": {"agree": 2, "disagree": 0}, "on_each_pair's_order": {"agree": 0, "disagree": 0, "too_close_to_tell": 1}, "mean_difference": 0.005, "mean_absolute_difference_as_percent_of_the_mean_size": 1.1, "mean_absolute_difference_in_changes_between_members_as_percent_of_their_mean_size": null}, "rev-vdW-DF2 against r²SCAN+rVV10": {"on_each_member's_sign": {"agree": 2, "disagree": 0}, "on_each_pair's_order": {"agree": 0, "disagree": 0, "too_close_to_tell": 1}, "mean_difference": 0.035, "mean_absolute_difference_as_percent_of_the_mean_size": 7.8, "mean_absolute_difference_in_changes_between_members_as_percent_of_their_mean_size": null}, "ωB97M-V against r²SCAN+rVV10": {"on_each_member's_sign": {"agree": 2, "disagree": 0}, "on_each_pair's_order": {"agree": 0, "disagree": 0, "too_close_to_tell": 1}, "mean_difference": 0.025, "mean_absolute_difference_as_percent_of_the_mean_size": 5.6, "mean_absolute_difference_in_changes_between_members_as_percent_of_their_mean_size": null}, "RPBE against r²SCAN+rVV10": {"on_each_member's_sign": {"agree": 2, "disagree": 0}, "on_each_pair's_order": {"agree": 0, "disagree": 0, "too_close_to_tell": 1}, "mean_difference": 0.345, "mean_absolute_difference_as_percent_of_the_mean_size": 76.7, "mean_absolute_difference_in_changes_between_members_as_percent_of_their_mean_size": null}}}, {"quantity": "the reaction energy, in eV", "methods_and_checks": [{"for": ["Et"], "about": "Plane-wave PAW DFT on slabs in the DFT code, with no zero-point terms. A learned potential proposed the structures, r²SCAN+rVV10 converged them, and any other method is a single point on those. This sort of step missed our check against measurements. Against 4 measured apparent activation energies, of silanes with silica's OH and of water with Al–CH₃, with zero-point terms added, r²SCAN+rVV10 was off by 0.27 eV on average (31% of their mean size), and too low in 2. On the same structures the error was 0.26 eV (30%) in HSE06-D3(BJ), 0.28 eV (33%) in rev-vdW-DF2, 0.48 eV (56%) in RPBE. Of 5 differences over 0.3 eV between those cases, r²SCAN+rVV10 had the right sign in 3, and was off by 0.45 eV (55%) on average. One reference was measured in supercritical CO₂, and one is our slope through two measured rates. No barrier of a metal precursor, or on a nitride, was checked. As a rough test of energies, one molecule's ligand exchanges in r²SCAN+rVV10 released this share of a whole cycle's measured heat, which includes the film's condensation: 72% for Al₂O₃. RPBE has no dispersion term, so can put a state that dispersion binds, as it does a large adsorbed molecule, far too high. The methods' agreement is therefore also counted without it."}, {"for": ["Me"], "about": "Plane-wave PAW DFT on slabs in the DFT code, with no zero-point terms. A learned potential proposed the structures, r²SCAN+rVV10 converged them, and any other method is a single point on those. This sort of step missed our check against measurements. Against 4 measured apparent activation energies, of silanes with silica's OH and of water with Al–CH₃, with zero-point terms added, r²SCAN+rVV10 was off by 0.27 eV on average (31% of their mean size), and too low in 2. On the same structures the error was 0.26 eV (30%) in HSE06-D3(BJ), 0.28 eV (33%) in rev-vdW-DF2, 0.48 eV (56%) in RPBE. Of 5 differences over 0.3 eV between those cases, r²SCAN+rVV10 had the right sign in 3, and was off by 0.45 eV (55%) on average. One reference was measured in supercritical CO₂, and one is our slope through two measured rates. No barrier of a metal precursor, or on a nitride, was checked. As a rough test of energies, one molecule's ligand exchanges in r²SCAN+rVV10 released this share of a whole cycle's measured heat, which includes the film's condensation: 72% for Al₂O₃. RPBE has no dispersion term, so can put a state that dispersion binds, as it does a large adsorbed molecule, far too high. The methods' agreement is therefore also counted without it. A value “on a cluster” is a hybrid's on the slab, corrected to the named method on a cluster that is cut from it, and so isn't independent of that hybrid's."}], "members": [{"member": "Et", "r²SCAN+rVV10": -0.82, "HSE06-D3(BJ)": -0.79, "rev-vdW-DF2": -0.78, "RPBE": -1.0, "ωB97M-V": -0.72}, {"member": "Me", "r²SCAN+rVV10": -0.89, "HSE06-D3(BJ)": -0.85, "rev-vdW-DF2": -0.85, "RPBE": -0.81, "ωB97M-V": -0.82}], "agreement": {"margin": 0.03, "all methods but RPBE": {"on_each_member's_sign": {"agree": 2, "disagree": 0}, "on_each_pair's_order": {"agree": 1, "disagree": 0}}, "all methods": {"on_each_member's_sign": {"agree": 2, "disagree": 0}, "on_each_pair's_order": {"agree": 0, "disagree": 1}}, "HSE06-D3(BJ) against r²SCAN+rVV10": {"on_each_member's_sign": {"agree": 2, "disagree": 0}, "on_each_pair's_order": {"agree": 1, "disagree": 0}, "mean_difference": 0.035, "mean_absolute_difference_as_percent_of_the_mean_size": 4.1, "mean_absolute_difference_in_changes_between_members_as_percent_of_their_mean_size": 14.3}, "rev-vdW-DF2 against r²SCAN+rVV10": {"on_each_member's_sign": {"agree": 2, "disagree": 0}, "on_each_pair's_order": {"agree": 1, "disagree": 0}, "mean_difference": 0.04, "mean_absolute_difference_as_percent_of_the_mean_size": 4.7, "mean_absolute_difference_in_changes_between_members_as_percent_of_their_mean_size": 0.0}, "ωB97M-V against r²SCAN+rVV10": {"on_each_member's_sign": {"agree": 2, "disagree": 0}, "on_each_pair's_order": {"agree": 1, "disagree": 0}, "mean_difference": 0.085, "mean_absolute_difference_as_percent_of_the_mean_size": 9.9, "mean_absolute_difference_in_changes_between_members_as_percent_of_their_mean_size": 42.9}, "RPBE against r²SCAN+rVV10": {"on_each_member's_sign": {"agree": 2, "disagree": 0}, "on_each_pair's_order": {"agree": 0, "disagree": 1}, "mean_difference": -0.05, "mean_absolute_difference_as_percent_of_the_mean_size": 15.2, "mean_absolute_difference_in_changes_between_members_as_percent_of_their_mean_size": 371.4}}}]}